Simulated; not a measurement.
{"formula": "La2RuIrGe4", "space_group": "Amm2", "property": "plasma frequency and Fermi velocity", "method": {"name": "r²SCAN", "program": "The DFT code and BoltzTraP2 26.3.1", "known_error": "In our tests on 28 metals, its plasma frequencies missed the measured ones by 13% in the median and were mostly too high, most of all in the magnets Fe and FeSn, at 1.7 and 2.6 times the measured."}, "notes": ["BoltzTraP2 interpolated the bands from 528 irreducible k-points. The sums over the Fermi surface are at 300 K, without spin–orbit coupling. The plasma frequency is Drude's, unscreened. All electrons are taken to have one mean free path λ, which isn't calculated. Correlations that make electrons heavier are left out."], "structure": {"cell": {"a": 4.368, "b": 4.409, "c": 17.319}, "sites": [["La", "2a", 0, 0, 0], ["La", "2b", 0.5, 0, 0.2179], ["Ru", "2a", 0, 0, 0.7889], ["Ir", "2b", 0.5, 0, 0.4291], ["Ge", "2a", 0, 0, 0.3575], ["Ge", "2a", 0, 0, 0.6507], ["Ge", "2b", 0.5, 0, 0.5681], ["Ge", "2b", 0.5, 0, 0.8579]], "relaxed_in": "r²SCAN", "starting_structure": "a calculated one from the Open Quantum Materials Database"}, "values": {"plasma_frequency_eV": 4.14, "rms_fermi_velocity_1e5_m_per_s": 4.94, "resistivity_times_mean_free_path_1e-16_ohm_m2": 15.2, "lowest_plasma_frequency_eV": 2.41, "highest_plasma_frequency_eV": 4.92, "resistivity_times_mean_free_path_along_best_axis_1e-16_ohm_m2": 10.8, "resistivity_times_mean_free_path_along_worst_axis_1e-16_ohm_m2": 34.9}, "ground_state": {"method": "r²SCAN", "program": "dft", "energy_above_hull_meV_per_atom": 38, "magnetic_order": "none"}, "notes_on_the_results": {"notes": ["The plasma frequency is 4.92 eV along a, 4.63 along b and 2.41 along c, with a root mean square of 4.14. On their own k-mesh, these sums have 0.56 states per eV and atom at the Fermi level.", "The resistivity times λ is 10.8 × 10⁻¹⁶ Ω m² along a, 13.2 along b and 34.9 along c, with a harmonic mean of 15.2."]}, "run_times": {"this_property": ["r²SCAN single point with band energies (8 atoms, 270 k-points, bands at 88 k-points): 33 s on 4 vCPUs (AMD EPYC).", "r²SCAN single point with band energies, 4 runs (8 atoms, 270 k-points): from 13 s (bands at 216 k-points) to 22 s (bands at 320 k-points) on 16 vCPUs (AMD EPYC), summing to 77 s.", "BoltzTraP2, band interpolation and Boltzmann transport, 3 runs (8 atoms, 6 bands): from 4 s (88 irreducible k-points) to 6 s (528 irreducible k-points) on 4 vCPUs (AMD EPYC), summing to 16 s.", "Together these used 24 vCPU-minutes."]}}